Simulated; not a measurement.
{"material": "amorphous SiO₂/largely crystalline HfO₂ with an oxide layer of 75% Al and 25% Sr", "family": "dipole layers between amorphous silica and largely crystalline hafnia", "design": {"dopant": "Al", "codopant": "Sr", "share": 25}, "added_cations_1e14_per_cm2": {"Al": 5.44, "Sr": 1.81}, "method": "Learned potentials made this structure. NEP89 quenched the two films, and PET-MAD relaxed them, and then, with every mass set to 25 u, melted the middle of the stack at 5000 K, held it at 3200 K for 4.5 ps, cooled it to 1400 K in 9 ps and then to 100 K, and relaxed it. r²SCAN at 500 eV (PAW, Γ point, dipole correction) then relaxed it for up to 12 steps, towards 0.12 eV/Å. Atoms tagged 0 stayed where the potentials put them, and those tagged 2 moved as one body. The undoped stacks' and crystalline oxides' values were calculated beforehand in the DFT code, with the same PAW files. A threshold shift is the vacuum step of a blank, which is the same stack with a layer of HfO₂, less this stack's.", "check_against_measurements": "This method missed its check: for six elements, differences between mean shifts were 0.32 V off, where 0.25 was allowed and predicting no change gives 0.44. That supports a large change's direction, and not its size. The other quantities are unchecked. Measured with Al alone, in other stacks: +40 mV for each 10¹⁴/cm² (Suarez-Segovia et al., IEEE Electron Device Letters), and +0.12 V for 0.56 nm of its oxide (Zheng et al., IEEE Transactions on Electron Devices, 2022). Measured with Sr alone, in other stacks: the most negative of five caps of unknown dose (Kirsch et al., Applied Physics Letters, 2008), whose shifts were 0.25 to 0.6 V in size (Sivasubramani et al., VLSI Symposium 2007).", "limits": "There is no silicon channel, gate metal or fixed charge, and the layer was put at the interface by hand. The potentials have no explicit long-range electrostatics. PET-MAD's energies favour large dipoles more than r²SCAN's do, so it probably exaggerates differences between layers. The slab's free faces can set its gap. The melt's height is fixed by an assumed volume for each oxide, which the added thickness mostly repeats.", "note": "This is one small glass. Its step scatters from glass to glass by 0.6 to 1.2 V, depending on the layer, so only the mean of many is a prediction. A state's shares are as the DFT code divides it among the atoms, and another division would give other shares.", "zero_of_the_shifts": "The blank only adds HfO₂ to HfO₂, which should shift nothing, yet its vacuum step lies 0.26 ± 0.05 V from that of the stack with no layer, for an unknown cause. So the zero of these shifts is unsure by about that much, and those from the blank were mostly more negative than the measured ones. This layer's mean shift is negative from the blank and positive from the stack with no layer, so the calculation doesn't show which way it moves a threshold.", "threshold_shift_of_all_cells_V": {"mean": -0.218, "standard_error": 0.081, "cells": 128, "mean_from_the_stack_with_no_layer": 0.046}, "r2SCAN": {"vacuum_step_hafnia_less_silica_eV": -1.431, "slab_gap_eV": 3.245, "highest_filled_state_shares": {"Si": 0.02, "O": 0.95, "Hf": 0.01, "Al": 0.03, "Sr": 0.0}, "lowest_empty_state_shares": {"Si": 0.0, "O": 0.39, "Hf": 0.61, "Al": 0.0, "Sr": 0.0}, "threshold_shift_V": -0.097, "largest_force_left_eV_per_angstrom": 0.049, "dopants": {"Al": {"effective_coordination_number": 4.12, "oxygen_bond_angstrom": 1.784, "share_of_its_oxygens_on_Si": 0.29, "share_of_its_oxygens_on_Hf": 0.67}, "Sr": {"effective_coordination_number": 4.42, "oxygen_bond_angstrom": 2.528, "share_of_its_oxygens_on_Si": 0.6, "share_of_its_oxygens_on_Hf": 0.4}}, "Si_O_Si_bridges": 42, "oxygens_on_one_Si": 11, "O_O_bonds": 0}, "structure_from_the_learned_potentials": {"cell_angstrom": [10.5, 10.5, 29.0], "elements": "Si O O O O O O O O O Si O Si O O Si Si Si O O O O Si O O O O O Si O O Si O O O Si Si O O O O O O O O Si O Si O O Si Si Si O Si Si Si Si O O Si O O Si O O O Si O O Si O O O Hf Hf Hf O O Hf Hf O O O O Hf O O O Hf O O Hf O O O Hf O O Hf Hf Hf O Hf O O O O Hf O Hf O O O Hf Hf O O O O Hf O Hf O Hf O O O O Hf O O O O O O O Hf O O O O Hf Hf Al O O O O Al O O O Al O Sr O Sr Al O O Al Al", "tags": "1011111110001011000010010010010011111100010010001011111110001100110001112112111111112222111212121212212112212222211121222121221212221121112112221111111111111111111", "positions_angstrom": [[7.495, 5.252, 11.024], [1.604, 3.578, 8.746], [8.893, 1.846, 9.505], [1.898, 2.262, 10.998], [6.964, 6.914, 15.353], [8.099, 9.838, 10.094], [7.328, 1.405, 11.532], [5.92, 4.7, 10.43], [5.542, 9.967, 10.793], [5.848, 6.997, 9.108], [1.526, 3.075, 7.212], [8.261, 9.441, 5.481], [8.577, 2.294, 11.008], [1.726, 1.472, 7.147], [6.894, 4.384, 17.64], [1.547, 9.001, 12.279], [8.939, 3.014, 6.128], [4.393, 4.19, 7.154], [9.164, 0.213, 7.604], [5.529, 4.785, 6.096], [4.681, 1.795, 10.173], [5.599, 0.946, 6.31], [9.341, 0.075, 5.987], [0.704, 8.457, 13.497], [7.541, 5.536, 7.666], [2.897, 3.779, 6.549], [5.1, 3.113, 12.543], [0.413, 10.182, 5.725], [8.28, 0.438, 8.925], [3.118, 8.61, 12.383], [4.138, 5.215, 8.387], [7.196, 8.347, 6.114], [1.084, 4.712, 11.204], [8.13, 6.33, 9.96], [0.448, 0.393, 9.898], [0.769, 1.174, 11.291], [1.513, 9.693, 9.587], [7.446, 5.949, 12.437], [1.435, 9.415, 7.965], [3.192, 10.084, 6.077], [8.231, 4.339, 5.424], [9.938, 1.963, 11.863], [5.116, 2.912, 7.85], [6.744, 0.899, 8.64], [10.318, 5.423, 13.406], [7.1, 5.345, 6.106], [7.702, 2.66, 7.151], [7.386, 6.855, 8.61], [2.931, 10.3, 10.112], [7.171, 6.848, 5.426], [1.966, 3.71, 10.319], [4.835, 5.87, 9.716], [4.784, 3.166, 11.034], [8.298, 3.863, 11.092], [4.465, 0.193, 9.835], [1.288, 5.001, 12.851], [7.047, 10.282, 11.312], [1.708, 10.411, 6.708], [7.702, 8.119, 7.643], [9.097, 1.572, 5.336], [6.251, 0.689, 16.111], [4.849, 6.998, 13.454], [4.488, 10.1, 8.306], [6.295, 1.896, 7.448], [1.147, 8.56, 10.696], [1.351, 0.141, 12.352], [5.653, 8.899, 6.131], [4.717, 10.113, 6.697], [10.487, 3.394, 6.638], [3.546, 4.089, 10.522], [3.653, 7.084, 12.417], [4.048, 6.64, 10.873], [4.645, 5.857, 23.664], [1.339, 5.903, 19.989], [5.216, 5.726, 17.803], [6.084, 9.36, 22.137], [8.533, 6.091, 14.094], [4.615, 8.55, 16.122], [0.966, 2.282, 20.039], [7.418, 0.753, 19.486], [2.381, 7.716, 19.567], [1.994, 10.187, 15.225], [6.288, 2.4, 20.015], [6.302, 5.837, 19.956], [2.203, 5.859, 23.613], [0.833, 2.359, 22.132], [9.895, 9.359, 23.664], [4.969, 0.61, 21.846], [4.664, 5.638, 15.949], [2.519, 0.518, 19.406], [6.648, 7.615, 17.887], [10.218, 7.609, 21.849], [4.998, 9.086, 18.305], [4.97, 7.608, 21.85], [7.263, 10.012, 15.549], [10.219, 4.11, 21.848], [8.352, 8.041, 16.461], [2.203, 2.36, 23.605], [9.235, 8.078, 18.568], [8.749, 4.108, 23.241], [6.086, 2.359, 22.142], [7.457, 4.066, 19.574], [9.895, 5.859, 23.664], [7.687, 7.408, 19.608], [3.424, 2.219, 19.41], [4.969, 4.108, 21.85], [2.245, 0.607, 21.65], [6.701, 2.205, 15.904], [0.834, 5.86, 22.138], [2.203, 9.363, 23.61], [3.497, 4.107, 23.238], [7.454, 2.362, 23.62], [7.497, 4.105, 21.657], [6.274, 0.301, 17.768], [2.326, 3.875, 19.528], [10.46, 6.014, 18.168], [7.497, 0.614, 21.657], [8.874, 5.65, 19.445], [7.496, 7.609, 21.656], [4.644, 9.358, 23.661], [3.497, 0.607, 23.236], [9.154, 0.228, 18.691], [6.083, 5.858, 22.14], [0.796, 4.09, 18.123], [3.498, 7.607, 23.239], [7.454, 9.362, 23.61], [6.566, 9.329, 19.932], [2.247, 4.111, 21.651], [1.021, 9.322, 19.904], [8.748, 7.608, 23.24], [9.897, 2.358, 23.661], [10.218, 0.608, 21.846], [9.385, 6.299, 16.502], [8.141, 4.297, 14.802], [4.644, 2.356, 23.664], [4.1, 7.277, 18.579], [1.8, 3.722, 13.697], [10.27, 2.1, 18.317], [7.454, 5.86, 23.613], [3.828, 4.66, 18.556], [8.717, 2.537, 19.512], [2.246, 7.609, 21.655], [0.834, 9.359, 22.136], [8.749, 0.608, 23.24], [0.408, 9.581, 14.874], [3.503, 10.279, 17.68], [7.354, 9.56, 12.667], [1.028, 0.562, 17.982], [2.438, 6.136, 12.907], [7.759, 3.517, 16.287], [1.212, 7.576, 17.969], [9.698, 0.275, 14.266], [10.092, 9.207, 16.479], [8.295, 9.775, 14.082], [9.294, 2.77, 16.739], [4.13, 3.351, 14.622], [3.719, 9.371, 19.925], [10.17, 2.671, 14.383], [3.525, 10.009, 15.904], [8.883, 8.147, 14.492], [4.758, 0.712, 15.466], [10.487, 9.482, 18.226], [5.228, 7.142, 15.13]]}, "structure_after_r2SCAN": {"cell_angstrom": [10.5, 10.5, 29.0], "elements": "Si O O O O O O O O O Si O Si O O Si Si Si O O O O Si O O O O O Si O O Si O O O Si Si O O O O O O O O Si O Si O O Si Si Si O Si Si Si Si O O Si O O Si O O O Si O O Si O O O Hf Hf Hf O O Hf Hf O O O O Hf O O O Hf O O Hf O O O Hf O O Hf Hf Hf O Hf O O O O Hf O Hf O O O Hf Hf O O O O Hf O Hf O Hf O O O O Hf O O O O O O O Hf O O O O Hf Hf Al O O O O Al O O O Al O Sr O Sr Al O O Al Al", "tags": "1011111110001011000010010010010011111100010010001011111110001100110001112112111111112222111212121212212112212222211121222121221212221121112112221111111111111111111", "positions_angstrom": [[7.462, 5.174, 11.005], [1.604, 3.578, 8.746], [8.909, 1.815, 9.528], [1.885, 2.113, 10.962], [6.796, 6.437, 15.332], [8.088, 9.797, 10.058], [7.342, 1.299, 11.565], [5.879, 4.659, 10.404], [5.525, 9.929, 10.783], [5.848, 6.997, 9.108], [1.526, 3.075, 7.212], [8.261, 9.441, 5.481], [8.566, 2.219, 11.037], [1.726, 1.472, 7.147], [6.632, 3.798, 17.577], [1.413, 8.828, 12.248], [8.939, 3.014, 6.128], [4.393, 4.19, 7.154], [9.164, 0.213, 7.604], [5.529, 4.785, 6.096], [4.659, 1.762, 10.142], [5.599, 0.946, 6.31], [9.341, 0.075, 5.987], [0.456, 8.198, 13.33], [7.541, 5.536, 7.666], [2.897, 3.779, 6.549], [5.104, 3.034, 12.512], [0.413, 10.182, 5.725], [8.28, 0.438, 8.925], [2.965, 8.398, 12.451], [4.138, 5.215, 8.387], [7.196, 8.347, 6.114], [0.964, 4.496, 11.24], [8.094, 6.29, 9.975], [0.414, 0.293, 9.912], [0.742, 1.054, 11.307], [1.507, 9.626, 9.584], [7.387, 5.766, 12.461], [1.435, 9.415, 7.965], [3.192, 10.084, 6.077], [8.231, 4.339, 5.424], [9.921, 1.855, 11.897], [5.116, 2.912, 7.85], [6.744, 0.899, 8.64], [10.238, 5.071, 13.502], [7.1, 5.345, 6.106], [7.702, 2.66, 7.151], [7.386, 6.855, 8.61], [2.926, 10.206, 10.134], [7.171, 6.848, 5.426], [1.921, 3.59, 10.33], [4.83, 5.871, 9.705], [4.756, 3.129, 11.012], [8.26, 3.782, 11.058], [4.445, 0.158, 9.839], [1.201, 4.715, 12.888], [7.04, 10.188, 11.294], [1.708, 10.411, 6.708], [7.702, 8.119, 7.643], [9.097, 1.572, 5.336], [6.021, 0.154, 16.076], [4.717, 6.734, 13.442], [4.488, 10.1, 8.306], [6.295, 1.896, 7.448], [1.119, 8.448, 10.632], [1.269, -0.017, 12.371], [5.653, 8.899, 6.131], [4.717, 10.113, 6.697], [10.487, 3.394, 6.638], [3.481, 4.011, 10.554], [3.515, 6.876, 12.42], [3.973, 6.568, 10.856], [4.362, 5.234, 23.618], [1.058, 5.289, 19.943], [4.943, 5.138, 17.759], [5.801, 8.738, 22.092], [8.42, 5.638, 14.148], [4.414, 8.015, 16.145], [0.679, 1.697, 19.99], [7.152, 0.153, 19.454], [2.116, 7.103, 19.523], [1.79, 9.619, 15.231], [6.01, 1.789, 19.97], [6.02, 5.213, 19.906], [1.921, 5.236, 23.567], [0.551, 1.737, 22.086], [9.613, 8.736, 23.618], [4.686, -0.013, 21.8], [4.482, 5.141, 15.878], [2.257, -0.069, 19.377], [6.393, 7.026, 17.859], [9.935, 6.987, 21.804], [4.741, 8.503, 18.289], [4.688, 6.985, 21.805], [7.064, 9.498, 15.531], [9.937, 3.487, 21.802], [8.114, 7.574, 16.458], [1.921, 1.737, 23.56], [8.976, 7.491, 18.554], [8.467, 3.485, 23.195], [5.804, 1.736, 22.097], [7.171, 3.449, 19.515], [9.613, 5.236, 23.618], [7.421, 6.784, 19.562], [3.152, 1.635, 19.406], [4.687, 3.485, 21.804], [1.962, -0.016, 21.605], [6.445, 1.678, 15.828], [0.552, 5.237, 22.092], [1.921, 8.74, 23.565], [3.215, 3.484, 23.192], [7.172, 1.739, 23.574], [7.215, 3.482, 21.611], [6.034, -0.255, 17.724], [2.047, 3.282, 19.47], [10.195, 5.413, 18.104], [7.214, -0.008, 21.611], [8.595, 5.032, 19.367], [7.214, 6.986, 21.61], [4.362, 8.735, 23.616], [3.215, -0.016, 23.19], [8.892, -0.374, 18.668], [5.801, 5.235, 22.094], [0.533, 3.492, 18.054], [3.216, 6.985, 23.194], [7.171, 8.74, 23.565], [6.291, 8.723, 19.892], [1.965, 3.488, 21.606], [0.746, 8.711, 19.867], [8.466, 6.986, 23.194], [9.615, 1.735, 23.615], [9.935, -0.014, 21.8], [9.157, 5.789, 16.44], [7.983, 3.79, 14.748], [4.362, 1.734, 23.619], [3.847, 6.683, 18.557], [1.743, 3.412, 13.684], [9.989, 1.496, 18.28], [7.172, 5.237, 23.567], [3.524, 4.056, 18.436], [8.434, 1.926, 19.47], [1.964, 6.986, 21.61], [0.552, 8.736, 22.09], [8.467, -0.014, 23.195], [0.185, 9.095, 14.87], [3.284, 9.743, 17.664], [7.3, 9.37, 12.603], [0.77, -0.03, 17.961], [2.322, 5.888, 12.894], [7.524, 2.977, 16.203], [0.958, 6.966, 17.932], [9.523, -0.13, 14.357], [9.884, 8.66, 16.48], [8.143, 9.356, 14.08], [9.027, 2.222, 16.718], [4.04, 2.886, 14.553], [3.432, 8.765, 19.896], [10.104, 2.257, 14.423], [3.322, 9.461, 15.892], [8.718, 7.718, 14.488], [4.542, 0.144, 15.414], [10.244, 8.892, 18.225], [5.068, 6.666, 15.115]]}, "run_times": ["melt and quench of 2 cells with the learned potential PET-MAD, 64 runs (163 atoms): 3,071 to 5,896 s each on 4 vCPUs (AMD EPYC, Intel Xeon).", "r²SCAN relaxation, 128 runs (163 atoms): 116 to 960 s each on 16 vCPUs (AMD EPYC, Intel Xeon).", "HSE06 single point, 4 runs (163 atoms): 497 to 855 s each on 16 vCPUs (AMD EPYC, Intel Xeon)."]}